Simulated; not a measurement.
{"series": "Exchange of hydroxide, oxide or water for C₂H₄O₂, to give W(VI) with n × acetate, at a net charge of −2", "what_changes": "the number of ligands, n", "about": "These values are gathered from the members' own records, and the series may have further members that aren't given here. A pair of members is compared in the methods that have both. The methods disagree on it if two put it in opposite orders, each by more than any stated margin, and it's otherwise too close to tell if one is within that margin. Signs are counted likewise. A percentage is null where the mean size is within the margin. Agreement between methods doesn't show that they're right.", "quantities": [{"quantity": "log₁₀ K of exchange, with 12 outer waters", "methods_and_checks": ["Single points in def2-TZVPD and SMD water, with any CCSD(T) in a local approximation (DLPNO) and near its basis limit, on B3LYP-D4's structures and vibrations of the lowest forms that a learned potential proposed, at 25 °C. Any CCSD(T) has ωB97M-V's outer waters. All methods share their arrangements, which scatter by about 6 kJ/mol a solute, so small differences between members may be chance. We found too few measured constants of this sort to check it. As a rough guide, this is the check of our binding constants. Against 553 binding constants that were measured, or follow from measured constants, ωB97M-V's values with 12 outer waters were 2.5 powers of ten off on average (50% of their mean size), with a mean error of +1.8.", "The local approximation can err more for a metal's oxo ions than for other species. On seven such reactions it was within 0.04 eV of canonical CCSD(T) for four, and off by 1.0, 2.2 and 2.3 powers of ten for the rest, the last being for HMnO₄'s pKa with no outer waters, which it puts at −2.0 against the canonical −4.3 (about 50% off)."], "members": [{"member": "n = 1", "note": "[WO₄]²⁻ + C₂H₄O₂ + H₂O ⇌ [WO₂(C₂H₃O₂)(OH)₃]²⁻.", "ωB97M-V": -1.4, "PBE0-D3(BJ)": -6.1, "r²SCAN-D4": -3.1, "CCSD(T)": -3.3}, {"member": "n = 2", "note": "[WO₂(C₂H₃O₂)(OH)₃]²⁻ + C₂H₄O₂ ⇌ [WO₂(C₂H₃O₂)₂(OH)₂]²⁻ + H₂O.", "ωB97M-V": 5.8, "PBE0-D3(BJ)": 4.9, "r²SCAN-D4": 4.6, "CCSD(T)": 5.8}], "agreement": {"margin": 0.5, "all methods": {"on_each_member's_sign": {"agree": 2, "disagree": 0}, "on_each_pair's_order": {"agree": 1, "disagree": 0}}, "PBE0-D3(BJ) against ωB97M-V": {"on_each_member's_sign": {"agree": 2, "disagree": 0}, "on_each_pair's_order": {"agree": 1, "disagree": 0}, "mean_difference": -2.8, "mean_absolute_difference_as_percent_of_the_mean_size": 77.8, "mean_absolute_difference_in_changes_between_members_as_percent_of_their_mean_size": 52.8}, "r²SCAN-D4 against ωB97M-V": {"on_each_member's_sign": {"agree": 2, "disagree": 0}, "on_each_pair's_order": {"agree": 1, "disagree": 0}, "mean_difference": -1.45, "mean_absolute_difference_as_percent_of_the_mean_size": 40.3, "mean_absolute_difference_in_changes_between_members_as_percent_of_their_mean_size": 6.9}, "CCSD(T) against ωB97M-V": {"on_each_member's_sign": {"agree": 2, "disagree": 0}, "on_each_pair's_order": {"agree": 1, "disagree": 0}, "mean_difference": -0.95, "mean_absolute_difference_as_percent_of_the_mean_size": 26.4, "mean_absolute_difference_in_changes_between_members_as_percent_of_their_mean_size": 26.4}}}, {"quantity": "log₁₀ K of exchange, with no outer waters", "methods_and_checks": ["Single points in def2-TZVPD and SMD water, with any CCSD(T) in a local approximation (DLPNO) and near its basis limit, on B3LYP-D4's structures and vibrations of the lowest forms that a learned potential proposed, at 25 °C. Each species' form was chosen by ωB97M-V, allowing for outer waters, and so needn't be its lowest without them, or in another method. We found too few measured constants of this sort to check it. As a rough guide, this is the check of our binding constants. Against 553 binding constants that were measured, or follow from measured constants, ωB97M-V's values with no outer waters were 9.3 powers of ten off on average (185% of their mean size), with a mean error of +9.3.", "The local approximation can err more for a metal's oxo ions than for other species. On seven such reactions it was within 0.04 eV of canonical CCSD(T) for four, and off by 1.0, 2.2 and 2.3 powers of ten for the rest, the last being for HMnO₄'s pKa with no outer waters, which it puts at −2.0 against the canonical −4.3 (about 50% off)."], "members": [{"member": "n = 1", "note": "[WO₄]²⁻ + C₂H₄O₂ + H₂O ⇌ [WO₂(C₂H₃O₂)(OH)₃]²⁻.", "ωB97M-V": -2.6, "PBE0-D3(BJ)": -4.1, "r²SCAN-D4": -1.5, "LC-ωPBE-D3(BJ)": -3.1, "CCSD(T)": -4.5}, {"member": "n = 2", "note": "[WO₂(C₂H₃O₂)(OH)₃]²⁻ + C₂H₄O₂ ⇌ [WO₂(C₂H₃O₂)₂(OH)₂]²⁻ + H₂O.", "ωB97M-V": 3.7, "PBE0-D3(BJ)": 3.6, "r²SCAN-D4": 3.4, "LC-ωPBE-D3(BJ)": 3.9, "CCSD(T)": 3.6}], "agreement": {"margin": 0.5, "all methods": {"on_each_member's_sign": {"agree": 2, "disagree": 0}, "on_each_pair's_order": {"agree": 1, "disagree": 0}}, "PBE0-D3(BJ) against ωB97M-V": {"on_each_member's_sign": {"agree": 2, "disagree": 0}, "on_each_pair's_order": {"agree": 1, "disagree": 0}, "mean_difference": -0.8, "mean_absolute_difference_as_percent_of_the_mean_size": 25.4, "mean_absolute_difference_in_changes_between_members_as_percent_of_their_mean_size": 22.2}, "r²SCAN-D4 against ωB97M-V": {"on_each_member's_sign": {"agree": 2, "disagree": 0}, "on_each_pair's_order": {"agree": 1, "disagree": 0}, "mean_difference": 0.4, "mean_absolute_difference_as_percent_of_the_mean_size": 22.2, "mean_absolute_difference_in_changes_between_members_as_percent_of_their_mean_size": 22.2}, "LC-ωPBE-D3(BJ) against ωB97M-V": {"on_each_member's_sign": {"agree": 2, "disagree": 0}, "on_each_pair's_order": {"agree": 1, "disagree": 0}, "mean_difference": -0.15, "mean_absolute_difference_as_percent_of_the_mean_size": 11.1, "mean_absolute_difference_in_changes_between_members_as_percent_of_their_mean_size": 11.1}, "CCSD(T) against ωB97M-V": {"on_each_member's_sign": {"agree": 2, "disagree": 0}, "on_each_pair's_order": {"agree": 1, "disagree": 0}, "mean_difference": -1.0, "mean_absolute_difference_as_percent_of_the_mean_size": 31.7, "mean_absolute_difference_in_changes_between_members_as_percent_of_their_mean_size": 28.6}}}, {"quantity": "the product's shortest bond from the centre to that ligand, in Å", "methods_and_checks": ["B3LYP-D4 in C-PCM water, with no outer waters. Each species' form was chosen by ωB97M-V, allowing for outer waters, and so needn't be its lowest without them, or in another method."], "members": [{"member": "n = 1", "note": "In [WO₂(C₂H₃O₂)(OH)₃]²⁻.", "B3LYP-D4": 2.335}, {"member": "n = 2", "note": "In [WO₂(C₂H₃O₂)₂(OH)₂]²⁻.", "B3LYP-D4": 2.233}]}]}